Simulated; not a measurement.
{"formula": "La4Ni3Sb8", "space_group": "I-42m", "property": "Bader charges", "method": {"name": "r²SCAN+rVV10, with Bader's analysis of the density", "program": "our DFT code", "known_error": "In our tests on over 100 crystals, our DFT code's and VASP's mean charges of an element differed by 0.01 e in the median, and by about 0.3 e at most, in perchlorates, where our DFT code's match a calculation with all the electrons."}, "notes": ["Sites are numbered by element in the order of the structure's list, and are given only where an element's atoms differ by 0.05 e or more.", "A Bader charge is not an oxidation state: in a salt it's usually smaller, and in an alloy it also counts how the atoms share the space.", "Our own script averages the atoms' charges, and gives any maximum of the density on a bond between two like atoms of a non-metal or metalloid to those atoms.", "Electrons between the atoms, as in an electride, count as an atom's unless the density has a maximum there.", "The values leave out spin–orbit coupling."], "values": {"mean_charges_e": {"La": 1.51, "Ni": -0.37, "Sb": -0.62}, "charges_of_unlike_sites_e": {"Ni1": -0.3, "Ni2": -0.41, "Sb1": -0.57, "Sb2": -0.6, "Sb3": -0.65}, "mean_basin_volumes_Å3": {"La": 22.7, "Ni": 14.8, "Sb": 31.3}}, "structure": {"cell": {"a": 6.219, "c": 19.925}, "sites": [["La", "8i", 0.2491, 0.2491, 0.12], ["Ni", "2a", 0, 0, 0], ["Ni", "4c", 0, 0.5, 0], ["Sb", "4d", 0, 0.5, 0.25], ["Sb", "4e", 0, 0, 0.2497], ["Sb", "8i", 0.2447, 0.2447, 0.44]], "relaxed_in": "r²SCAN+rVV10", "starting_structure": "a calculated one, made by putting other elements into a structure from the Materials Project or the Crystallography Open Database and relaxing it with the learned potential PET-OMat"}, "ground_state": {"method": "r²SCAN+rVV10", "program": "our DFT code", "energy_above_hull_meV_per_atom": 15, "magnetic_order": "none"}, "run_times": {"this_property": ["Our DFT code, r²SCAN+rVV10 single point with Bader charges (15 atoms, 243 k-points): 31 s on 16 vCPUs (AMD EPYC)."]}}